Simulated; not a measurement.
{"formula": "TaPd4Pt", "space_group": "C2/m", "property": "optical response and colour of a metal", "method": {"name": "r²SCAN", "program": "dft", "known_error": "In our tests on 21 metals, its reflectance near 633 nm missed the measured one by 4 percentage points in the median, but by 19 to 28 in copper, TiN and AuAl₂, and in an earlier test by 38 in VN."}, "notes": ["The spectrum is that of independent particles, without local fields or spin–orbit coupling. The free electrons' damping isn't calculated, but taken as 0.1 eV. The transitions between bands are smeared by 0.1 eV, and their lifetimes, which would smooth peaks and dips, are left out.", "A reflectance is a flat surface's at normal incidence, and the colour is that of its mirror reflection in daylight. They and ε are means over polarisations. The film is free-standing and has that mean ε, and the sunlight is AM1.5G. The sphere is far smaller than the wavelength, and a value for a range is a mean over photon energy.", "The lowest plasmon is taken as the first energy at which ε₁ rises through zero with an ε₂ under 2, or under 5 if that zero is sharp. The strongest peak of energy loss can lie far higher. Over 8 eV ε₁ often grazes zero, so the plasmon can be many eV wide, and another zero could have counted. Its energy hasn't been tested against measurement."], "structure": {"cell": {"a": 4.848, "b": 8.34, "c": 4.794, "beta": 109.96}, "sites": [["Ta", "2a", 0, 0, 0], ["Pd", "4g", 0, 0.3342, 0], ["Pd", "4h", 0, 0.1643, 0.5], ["Pt", "2d", 0, 0.5, 0.5]], "relaxed_in": "r²SCAN", "starting_structure": "a calculated one from the Alexandria database"}, "values": {"unscreened_plasma_energy_of_free_electrons_eV": 4.51, "least_unscreened_plasma_energy_over_polarisations_eV": 4.2, "polarisation_of_plasmon_and_onset": "in the direction in which the crystal conducts best", "lowest_plasmon_eV": 22.77, "interband_onset_eV": null, "reflectance_percent": {"450 nm": 60, "550 nm": 58, "633 nm": 57, "650 nm": 57}, "permittivity_at_633_nm": {"ε1": 3.3, "ε2": 27}, "interband_ε2": {"0.5 eV": 82, "0.75 eV": 61, "1 eV": 45, "1.25 eV": 33, "1.5 eV": 28, "2 eV": 27, "3 eV": 20, "5 eV": 7.8}, "colour_CIELAB": {"L*": 81, "a*": 0, "b*": -2, "C*": 2}, "sunlight_absorbed_by_an_opaque_piece_percent": 37, "daylight_through_a_10_nm_film_percent": 15, "width_of_hyperbolic_range_eV": 0.0, "absorption_of_a_small_sphere_in_water_um2_per_um3": {"400 to 700 nm": 11, "700 to 1350 nm": 4.4}, "mean_interband_ε2_from_800_to_2500_nm": 47}, "ground_state": {"method": "r²SCAN", "program": "dft", "energy_above_hull_meV_per_atom": 101, "magnetic_order": "none"}, "notes_on_the_results": {"notes": ["The free electrons' plasma energy is 4.51 eV (4.9 at 5° from a, 4.4 nearly perpendicular to the ab plane and 4.2 along b). The plasmon is given for light polarised in the direction in which the crystal conducts best. That polarisation's ε₁ first rises through zero at 1.39 eV, but with an ε₂ of 29 that is too damped to count as a plasmon. The lowest zero that is sharp, or has little loss, is the plasmon at 22.77 eV.", "For light polarised in the direction in which the crystal conducts best, the ε₂ of the transitions between bands is already over 1 at 0.3 eV, the lowest energy that is looked at, so no onset is given. A clear window, in which it stays under 1 just above the plasmon, is looked for only where the plasmon lies under 5 eV.", "At 633 nm, by axis, ε is −1.4 + 30i perpendicular to the bc plane, 1.2 + 23i along b and 10 + 29i along c. Depending on the polarisation, the reflectance runs from 55 to 61%, a contrast of 5 points by the unrounded values.", "The absorption of a small sphere of it in water has no strong, clear peak between 0.5 and 5 eV, but rises to 64 μm² per μm³ by 5 eV. The sphere's plasmon needs ε₁ near −3.5 and a small ε₂.", "From 1.36 eV to 2.51 eV, ε₁ is negative for one polarisation and positive for another. But to count as hyperbolic it has to be larger in size than ε₂ in both, and no such range is 0.05 eV wide. Within that stretch it comes nearest at 1.56 eV, where ε is −7.1 + 28i along b and 6.3 + 25i at 28° from c."]}, "run_times": {"this_property": ["r²SCAN single point with independent-particle optics (6 atoms, 9×9×9 k-mesh, 112 bands, k·p interpolation between the k-points): 2.8 min on 4 vCPUs (Intel Xeon)."]}}